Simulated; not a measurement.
{"formula": "Mg2SiO4", "space_group": "Pnma", "property": "point defect", "of": {"defect": "Mg vacancy", "site": ["Mg", "4a", 0, 0, 0]}, "method": {"name": "HSE06 supercell at one k-point, with the atoms held where r²SCAN left them after a search in PBEsol, and corrected for its size", "program": "VASP 6.6.1, with our DFT code for the band gap and the permittivities, and pydefect 0.10.1 for the correction", "known_error": "This sort of defect wasn't checked systematically, but donors' levels deeper than 0.1 eV were 0.3 eV from measured ones on average, and anion vacancies' 0.5 eV; it binds localised holes less deeply than our study in r²SCAN, by up to 2 eV in the widest gaps."}, "notes": ["At a charge of 0 or above, the vacancy's holes can bond the anions around it in many ways. So further starting structures brought those anions together, or moved one towards the empty site. The most promising new structures, if any, were also relaxed in r²SCAN, and count where it finds them clearly lower. A still lower one isn't ruled out.", "Each charge's spin was chosen at a k-point that splits degenerate levels, and in PBEsol unless another came close there, so a higher one may be the true one. Only the nearest neighbours are listed, so longer bonds may be left out.", "The remaining notes are on the crystal's structure and ground state.", "The gap in r²SCAN is typically 20 to 30% too narrow, by our tests."], "caution": "Some of these results are doubtful; see the notes after them.", "structure": {"cell": {"a": 10.184, "b": 5.974, "c": 4.752}, "sites": [["Mg", "4a", 0, 0, 0], ["Mg", "4c", 0.2232, 0.25, 0.4913], ["Si", "4c", 0.4062, 0.25, 0.9259], ["O", "4c", 0.0535, 0.25, 0.7221], ["O", "4c", 0.4085, 0.25, 0.2659], ["O", "8d", 0.163, 0.5326, 0.2764]], "relaxed_in": "r²SCAN", "starting_structure": "a measured one from the Crystallography Open Database"}, "values": {"host_band_gap_eV": 6.7, "stable_charges": null, "transition_levels": [{"charges": "+2/+1", "above_valence_band_eV": null, "below_conduction_band_eV": null}, {"charges": "+1/0", "above_valence_band_eV": null, "below_conduction_band_eV": null}, {"charges": "0/-1", "above_valence_band_eV": null, "below_conduction_band_eV": null}, {"charges": "-1/-2", "above_valence_band_eV": 1.81, "below_conduction_band_eV": 4.88}]}, "ground_state": {"method": "r²SCAN", "program": "our DFT code", "energy_above_hull_meV_per_atom": 0, "magnetic_order": "none"}, "notes_on_the_results": {"notes": ["Charges from +2 to −2 were calculated, in a supercell of 112 atoms whose images lie 11.2 Å apart. There, at one mean-value k-point, away from Γ, VASP relaxed 43 defect structures with PBEsol, and then, with r²SCAN, the best at each charge that the defect held. A relaxation stops, often at its first step in the second functional, once it is predicted to gain under 4 meV more in the first or 8 meV in the second, and that gain is counted. One that runs out of steps may have up to 50 meV left. The size correction (after Kumagai and Oba) uses a static permittivity of 6.7 to 7.2 by axis. Of two sites it is on the one that is lowest at a charge of −2, by 1.10 eV in PBEsol. Its other charges were started only there, and on another site its levels may differ.", "VASP then ran HSE06 on five of the defect's structures and on the perfect cell, with the atoms held. Those are the states that were stable in r²SCAN or might become so, and the hybrid hasn't tested any other charge. The valence-band top is the perfect cell's highest level, moved by r²SCAN's step from its k-point to the true top, and the gap of 6.7 eV is HSE06's by our DFT code.", "The study in r²SCAN has these doubts. At a charge of 0 the second hole comes out 2.03 eV less deep than the first, but from plain r²SCAN, which tends to spread such carriers. So that charge may well lie lower, and its energy and levels aren't settled. By this method a hole also traps itself in the perfect crystal, by 0.74 eV, so no more than the rest of its depth binds it to the defect. Whether a charge more positive than 0 is stable isn't known, since that turns on an energy that this method can't give. The hybrid ran only on its structures, so a level beside a charge of 0 isn't settled here either.", "As the Fermi level rises through the gap, the defect's charge seems to go from +2 to +1, then 0, then −1, then −2. (+2/+1) isn't settled, and came out 0.45 eV above the valence-band top and 6.25 eV below the conduction-band bottom. (+1/0) isn't settled, and came out 0.52 eV above the valence-band top and 6.17 eV below the conduction-band bottom. (0/−1) isn't settled, and came out 1.26 eV above the valence-band top and 5.44 eV below the conduction-band bottom. (−1/−2) lies 1.81 eV above the valence-band top and 4.88 eV below the conduction-band bottom.", "Counting from the valence-band top, the study from r²SCAN's energies, in the same gap, has (+2/0) at 0.17 eV; (0/−1) unsettled at 0.82 eV; (−1/−2) at 2.85 eV. That study's energy at a charge of −1 isn't plain r²SCAN's, whose self-interaction tends to spread a carrier. The trapped hole's energy is taken from its orbital, as calculated in the same structure without that carrier. Not all of that study's levels are settled.", "At a charge of −2, its 6 nearest O (at first 2.07 to 2.13 Å away) move about 0.15 Å outwards. At a charge of −1, with one unpaired electron and 72% of the atoms' spin on one O, its 6 nearest O (at first 2.07 to 2.13 Å away) move about 0.15 Å outwards. At a charge of 0, with two unpaired electrons and 80% of the atoms' spin on four O, its 6 nearest O (at first 2.07 to 2.13 Å away) move about 0.15 Å outwards. At a charge of +1, with one unpaired electron and 76% of the atoms' spin on one O, one O atom nearby moves 1.9 Å, into the empty site, and then has 1 O at 1.43 Å. At a charge of +2, one O atom nearby moves 2.1 Å, into the empty site, and then has 2 O at 1.42 to 1.65 Å.", "At a charge of +1, HSE06 leaves a force of 1.7 eV/Å, net of any in the perfect cell, on an atom, so that state might gain up to some tenths of an eV by relaxing. With self-interaction taken out, the study in r²SCAN traps a hole 2.85 eV from the valence-band top, at a charge of −1. Methods can differ by half an eV or more on such a carrier, even on one structure.", "HSE06 often makes so wide a gap too narrow, by a few tenths of an eV or, in the widest, by over 2 eV, so levels may lie further from one edge or both than is given, and one just inside the true gap may be missed.", "The remaining notes are on the crystal's structure and ground state.", "Only estimates put some other structures of this formula higher, so one may still be lower. They rest partly on a stored DFT result in ABINIT's r²SCAN, shifted by a fit to the scale of our DFT code's r²SCAN, and partly on structures that a learned potential relaxed, and DFT didn't."]}, "run_times": {"this_property": ["Our DFT code, r²SCAN single point (28 atoms, 36 k-points): 11 s on 4 vCPUs (AMD EPYC).", "Our DFT code, HSE06 single point (28 atoms, 16 k-points): 35 s on 16 vCPUs (AMD EPYC).", "Our DFT code, r²SCAN single point with band energies (28 atoms, 90 k-points, bands at 4 k-points): 19 s on 4 vCPUs (AMD EPYC).", "Our DFT code, r²SCAN DFPT Γ-point phonons, permittivity and Born charges with their ground state (28 atoms, 36 k-points, further k-points of its own for the field's response): 73 s on 16 vCPUs (Intel Xeon).", "pydefect, finite-size charge corrections, 45 runs: 2 to 3 s each on 4 vCPUs, summing to 1.9 min.", "Its runs, timed or not, include those on the perfect crystal, and the semilocal search for the defect's structures."]}}